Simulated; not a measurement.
{"formula": "Ni2PtSe6", "space_group": "C2/m", "property": "electric field gradients and quadrupole couplings", "method": {"name": "r²SCAN+rVV10", "program": "our DFT code", "known_error": "In our tests on 74 crystals, 83 quadrupole couplings of various elements lay typically 10% from the measured ones, and within 25% four times in five, though small ones can be far off."}, "notes": ["The gradients are for atoms at rest. Vzz is the tensor's principal value of largest size. A coupling is the size of eQVzz/h, for the isotope's tabulated quadrupole moment Q (Stone, IAEA, INDC(NDS)-0833, 2021). A site's number counts its element's sites in the structure's order.", "Spin–orbit coupling is left out, which can move the gradients at and beside Pt. In our tests it moved some heavy elements' by next to nothing, and Bi's in Bi₂Se₃ by over half.", "The gradient at Ni is less sure than the known error says. In our repeats of gradients over 0.3 × 10²¹ V/m² that passed our other checks, our DFT code's and VASP's sizes differed by over a quarter at 17 of 48 sites of Ni and 12 of 44 of Ir, against 4% of all others."], "caution": "Some of these results are doubtful; see the notes after them.", "structure": {"cell": {"a": 11.901, "b": 3.619, "c": 7.982, "beta": 96.85}, "sites": [["Ni", "4i", 0.3296, 0, 0.6653], ["Pt", "2a", 0, 0, 0], ["Se", "4i", 0.1429, 0, 0.5212], ["Se", "4i", 0.1993, 0, 0.1444], ["Se", "4i", 0.477, 0, 0.2083]], "relaxed_in": "r²SCAN+rVV10", "starting_structure": "a calculated one from the Alexandria database"}, "values": {"sites": {"Ni": {"Vzz_1e21_V_per_m2": 0.57, "asymmetry": 0.98, "isotope": "61Ni", "quadrupole_coupling_size_MHz": 2.22, "highest_NQR_line_MHz": 1.28}, "Pt": {"Vzz_1e21_V_per_m2": null}, "Se1": {"Vzz_1e21_V_per_m2": 5.65, "asymmetry": 0.43}, "Se2": {"Vzz_1e21_V_per_m2": -5.72, "asymmetry": 0.31}, "Se3": {"Vzz_1e21_V_per_m2": -4.55, "asymmetry": 0.29}}}, "ground_state": {"method": "r²SCAN+rVV10", "program": "our DFT code", "energy_above_hull_meV_per_atom": 15, "magnetic_order": "none"}, "notes_on_the_results": {"notes": ["In 10²¹ V/m², Vzz comes out as +7.85 (asymmetry 0.30) at Pt. That isn't given as a value, since it's what is left of large parts that cancel, on which our codes have disagreed.", "At Ni, a coarser mesh of k-points changes the gradient by 17%.", "By Löwdin's projections, Ni's d orbitals hold 8.68 electrons, and dxy + dx²−y² − (dxz + dyz)/2 − dz² is −0.03, with z along the axis of Vzz. These counts move charge from anions to cations, so they compare only between sites with like neighbours, and to about 0.03 electron. A positive imbalance makes Vzz more positive, but uneven p orbitals, which aren't counted, often outweigh it.", "At Se1, Se2 and Se3, a coarser mesh of k-points may change the gradient by up to a quarter, or by 0.04 × 10²¹ V/m² where it is small.", "Where the asymmetry is near 1, Vzz's sign and axis say little."]}, "run_times": {"this_property": ["Our DFT code, r²SCAN+rVV10 single point with electric field gradients, 2 runs (9 atoms): 25 s (1,152 k-points) and 46 s (2,400 k-points) on 16 vCPUs (AMD EPYC).", "Our DFT code, r²SCAN+rVV10 single point (9 atoms, 540 k-points): 20 s on 16 vCPUs (AMD EPYC).", "Together these used 24 vCPU-minutes."]}}